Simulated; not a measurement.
{"material": "amorphous Ta₀.₇Lu₀.₃O₂.₂ on GaN", "family": "amorphous insulators on GaN and silicon carbide", "design": {"channel": "GaN", "host": "Ta", "guest": "Lu", "share": 0.3, "nitrogen": 0}, "what": "one cell of amorphous Ta₀.₇Lu₀.₃O₂.₂", "formula": "Lu9Ta21O66", "method": "Quenched from the melt with the learned potential PET-MAD, which also gave the vibrations, and relaxed with its cell in r²SCAN (our DFT code). The gap with vibrations is from one snapshot, so its difference from the gap at rest is noisy. A gap is at Γ. It passes over one filled level for every 20 anions, and up to as many empty ones that are spread over fewer than ten atoms. The optical permittivity is from r²SCAN in VASP.", "check_against_measurements": {"summary": "Barriers for holes were compared with 18 photoemission values from three groups, mostly of simple oxides on GaN. A change of insulator within one group's values was 0.63 eV off, against 1.03 eV for predicting no change, but among the metal oxides alone it was hardly better than predicting no change. Barriers for electrons failed the same check (1.6 eV off, no better than no change), and oxynitrides, the interface's own dipole and the other properties are unchecked.", "properties": {"barrier for holes": {"bar": "missed, with an error in a change of 0.63 eV, where 0.5 was allowed and predicting no change gives 1.03", "least_change_taken_as_resolved": "0.65 eV"}}, "failed": {"barrier for electrons": "an error in a change of 1.63 eV, against a bar of 0.50 and 1.60 for predicting no change"}}, "known_limit": "Against 12 measured cases on GaN and SiC, ten of this method's conduction edges were within about 0.8 eV, as often high as low. MgO's was about 3 eV too low, and that of an oxide of Al and Ti 1.5 eV too high. So a change in the barrier for electrons between insulators was no better than predicting none.", "caveats": ["By our own rule, a cell is partly crystallised if its cations' strongest Bragg peak is over half a perfect crystal's. Glassy ones have 0.15 to 0.4 of it, and some lie between.", "The hybrid's gaps of these glasses can miss those of real films by about 2 eV either way. Silica's is 9.9 eV against a measured 8.9 (Afanas'ev and Stesmans, 2000), and MgO's barriers on GaN are 2.3 eV for holes and 0.1 for electrons, against a measured 1.2 and 2.8 (Supardan and colleagues, 2019)."], "quench_ps": 14.1, "partly_crystallised": false, "density_g_cm3": 7.81, "optical_permittivity_zz": 3.803, "gap_ev": {"r2scan": 4.216, "hse06": 5.321, "dielectric_dependent_pbe0": 6.213, "dielectric_dependent_pbe0_with_vibrations": 5.806}, "cations": {"Lu": {"anions_around": 6.222, "median_bond_angstrom": 2.234}, "Ta": {"anions_around": 5.571, "median_bond_angstrom": 1.96}}, "largest_force_left_ev_angstrom": 0.022, "structure_from_learned_potential": {"lattice_angstrom": [[11.097, 0.0, 0.0], [0.0, 11.097, 0.0], [0.0, 0.0, 11.097]], "sites_fractional": [["O", 0.7009, 0.5291, 0.2415], ["O", 0.4467, 0.6899, 0.421], ["Lu", 0.2031, 0.8678, 0.1316], ["Lu", 0.4271, 0.0363, 0.5834], ["O", 0.4238, 0.8529, 0.1554], ["O", 0.093, 0.6189, 0.522], ["O", 0.0478, 0.8808, 0.9783], ["O", 0.4415, 0.8328, 0.8981], ["Ta", 0.9974, 0.429, 0.5211], ["Lu", 0.605, 0.505, 0.0721], ["O", 0.2809, 0.3047, 0.6539], ["Ta", 0.692, 0.0173, 0.834], ["O", 0.127, 0.157, 0.3988], ["Lu", 0.7676, 0.0765, 0.3308], ["O", 0.946, 0.4107, 0.3449], ["O", 0.479, 0.2364, 0.5412], ["Ta", 0.0149, 0.7457, 0.4336], ["O", 0.5472, 0.0341, 0.7493], ["O", 0.6834, 0.6676, 0.4778], ["O", 0.7952, 0.6093, 0.7663], ["Ta", 0.1797, 0.5928, 0.687], ["O", 0.0783, 0.6886, 0.7919], ["O", 0.6177, 0.0524, 0.199], ["Ta", 0.5922, 0.6366, 0.334], ["Ta", 0.8529, 0.2927, 0.0135], ["O", 0.2877, 0.3564, 0.9865], ["Lu", 0.969, 0.1916, 0.7421], ["O", 0.776, 0.9982, 0.503], ["O", 0.674, 0.4075, 0.6362], ["O", 0.5176, 0.3327, 0.0824], ["O", 0.8627, 0.6939, 0.0841], ["O", 0.0675, 0.9963, 0.1862], ["Lu", 0.1465, 0.8779, 0.7974], ["Ta", 0.1501, 0.9912, 0.3904], ["Ta", 0.4483, 0.7247, 0.0278], ["O", 0.913, 0.3399, 0.8579], ["O", 0.9302, 0.6699, 0.3195], ["Ta", 0.3356, 0.3073, 0.1614], ["O", 0.0068, 0.9803, 0.7073], ["O", 0.3166, 0.5466, 0.5851], ["Ta", 0.6082, 0.331, 0.4977], ["Ta", 0.5969, 0.1767, 0.0708], ["Ta", 0.9528, 0.9876, 0.0658], ["Ta", 0.7477, 0.8052, 0.1057], ["O", 0.7385, 0.24, 0.1443], ["O", 0.9672, 0.3414, 0.1292], ["O", 0.434, 0.5663, 0.9665], ["O", 0.2399, 0.4912, 0.8218], ["O", 0.2546, 0.9766, 0.5122], ["O", 0.5583, 0.0292, 0.9731], ["O", 0.3939, 0.1856, 0.8635], ["O", 0.4899, 0.0077, 0.3984], ["O", 0.958, 0.278, 0.5732], ["O", 0.0733, 0.5368, 0.0134], ["Ta", 0.0465, 0.2734, 0.2925], ["Lu", 0.8889, 0.5247, 0.1941], ["O", 0.7068, 0.2413, 0.4049], ["O", 0.7911, 0.4589, 0.0174], ["Ta", 0.4498, 0.9998, 0.2414], ["O", 0.2674, 0.9757, 0.9808], ["O", 0.8019, 0.0981, 0.7361], ["O", 0.8406, 0.934, 0.1921], ["O", 0.0449, 0.4727, 0.6905], ["O", 0.3061, 0.9878, 0.7427], ["O", 0.5408, 0.4646, 0.4218], ["O", 0.8529, 0.5165, 0.5325], ["O", 0.1437, 0.3825, 0.4284], ["O", 0.939, 0.1349, 0.9851], ["O", 0.4932, 0.6237, 0.1847], ["O", 0.9277, 0.1616, 0.2849], ["O", 0.2652, 0.7045, 0.0387], ["O", 0.7827, 0.9302, 0.9762], ["O", 0.2804, 0.4783, 0.1667], ["O", 0.1798, 0.2473, 0.1821], ["O", 0.6635, 0.7779, 0.2544], ["Ta", 0.3976, 0.0082, 0.8813], ["Ta", 0.717, 0.5759, 0.6249], ["O", 0.2708, 0.746, 0.6814], ["O", 0.7442, 0.8788, 0.7404], ["O", 0.4198, 0.1413, 0.1349], ["Ta", 0.8614, 0.924, 0.6229], ["O", 0.0014, 0.9273, 0.4591], ["Ta", 0.2398, 0.5296, 0.0094], ["Ta", 0.4273, 0.7054, 0.5899], ["O", 0.2794, 0.9986, 0.265], ["Lu", 0.3272, 0.3802, 0.4866], ["O", 0.3844, 0.3102, 0.3164], ["O", 0.1431, 0.8085, 0.3292], ["O", 0.6251, 0.7184, 0.0156], ["O", 0.5501, 0.6226, 0.6699], ["Lu", 0.9451, 0.5387, 0.8584], ["O", 0.4812, 0.8572, 0.602], ["O", 0.899, 0.7667, 0.5715], ["O", 0.7033, 0.1922, 0.93], ["Ta", 0.2705, 0.294, 0.8188], ["O", 0.137, 0.2033, 0.8314]]}, "structure_after_r2scan": {"lattice_angstrom": [[11.3, 0.054, 0.029], [0.054, 11.036, 0.168], [0.029, 0.168, 10.966]], "sites_fractional": [["O", 0.6933, 0.5235, 0.2475], ["O", 0.4516, 0.6992, 0.4246], ["Lu", 0.2006, 0.8684, 0.1306], ["Lu", 0.4287, 0.037, 0.5786], ["O", 0.4173, 0.8524, 0.1515], ["O", 0.0954, 0.6252, 0.5226], ["O", 0.0466, 0.8764, 0.9833], ["O", 0.4468, 0.8361, 0.8922], ["Ta", 0.0033, 0.4265, 0.5296], ["Lu", 0.599, 0.5034, 0.0748], ["O", 0.2806, 0.3127, 0.6494], ["Ta", 0.6923, 0.0191, 0.8267], ["O", 0.1275, 0.1559, 0.4016], ["Lu", 0.7601, 0.0808, 0.3219], ["O", 0.9416, 0.4065, 0.3545], ["O", 0.4777, 0.2375, 0.5478], ["Ta", 0.0085, 0.7462, 0.4335], ["O", 0.5496, 0.0384, 0.7415], ["O", 0.6846, 0.6555, 0.4766], ["O", 0.7957, 0.6043, 0.7732], ["Ta", 0.1863, 0.5991, 0.683], ["O", 0.0827, 0.6953, 0.7855], ["O", 0.6099, 0.045, 0.1933], ["Ta", 0.5869, 0.6371, 0.3356], ["Ta", 0.8479, 0.295, 0.0142], ["O", 0.2919, 0.3542, 0.9854], ["Lu", 0.9714, 0.186, 0.7602], ["O", 0.7829, 0.0033, 0.4997], ["O", 0.6737, 0.4044, 0.632], ["O", 0.5194, 0.3297, 0.0896], ["O", 0.8564, 0.69, 0.0831], ["O", 0.0659, 0.004, 0.1817], ["Lu", 0.1539, 0.8823, 0.803], ["Ta", 0.1521, 0.9897, 0.3913], ["Ta", 0.4481, 0.7269, 0.0262], ["O", 0.916, 0.3472, 0.8612], ["O", 0.9273, 0.6671, 0.3211], ["Ta", 0.3302, 0.2987, 0.1634], ["O", 0.0087, 0.9818, 0.7152], ["O", 0.3185, 0.556, 0.5775], ["Ta", 0.6015, 0.3316, 0.496], ["Ta", 0.5965, 0.1751, 0.0649], ["Ta", 0.9515, 0.9861, 0.0658], ["Ta", 0.7449, 0.8049, 0.1036], ["O", 0.7414, 0.2194, 0.1443], ["O", 0.9581, 0.3409, 0.1337], ["O", 0.4361, 0.5679, 0.9659], ["O", 0.2481, 0.4951, 0.8198], ["O", 0.2592, 0.968, 0.5091], ["O", 0.559, 0.032, 0.9654], ["O", 0.396, 0.1888, 0.8588], ["O", 0.4869, 0.0053, 0.3949], ["O", 0.9681, 0.2752, 0.5859], ["O", 0.0837, 0.5351, 0.0092], ["Ta", 0.0408, 0.2724, 0.2968], ["Lu", 0.8759, 0.5212, 0.2026], ["O", 0.6946, 0.2432, 0.3979], ["O", 0.7802, 0.4551, 0.0243], ["Ta", 0.4447, 0.9971, 0.2375], ["O", 0.2637, 0.9695, 0.9675], ["O", 0.8034, 0.1023, 0.7313], ["O", 0.8406, 0.9309, 0.1924], ["O", 0.0571, 0.4741, 0.6949], ["O", 0.3107, 0.9936, 0.7364], ["O", 0.5227, 0.463, 0.4189], ["O", 0.8622, 0.5157, 0.5472], ["O", 0.1424, 0.3873, 0.4271], ["O", 0.9352, 0.135, 0.9783], ["O", 0.4914, 0.6254, 0.1859], ["O", 0.9254, 0.16, 0.2962], ["O", 0.2676, 0.7059, 0.035], ["O", 0.7791, 0.9341, 0.9747], ["O", 0.2905, 0.4735, 0.1668], ["O", 0.1732, 0.2523, 0.1828], ["O", 0.6597, 0.7781, 0.254], ["Ta", 0.3997, 0.0108, 0.8767], ["Ta", 0.7206, 0.5712, 0.6301], ["O", 0.2839, 0.7456, 0.6938], ["O", 0.7482, 0.8816, 0.7384], ["O", 0.4153, 0.137, 0.123], ["Ta", 0.8683, 0.9292, 0.6213], ["O", 0.0071, 0.9276, 0.4683], ["Ta", 0.2468, 0.5296, 0.0069], ["Ta", 0.4345, 0.7065, 0.5979], ["O", 0.2761, 0.9988, 0.2607], ["Lu", 0.3267, 0.387, 0.4785], ["O", 0.3776, 0.2863, 0.3208], ["O", 0.1341, 0.8117, 0.3247], ["O", 0.6229, 0.7215, 0.0166], ["O", 0.5543, 0.618, 0.6773], ["Lu", 0.9553, 0.5452, 0.8547], ["O", 0.4889, 0.8576, 0.6045], ["O", 0.8932, 0.7675, 0.5705], ["O", 0.7012, 0.2013, 0.9251], ["Ta", 0.2715, 0.2973, 0.8164], ["O", 0.1432, 0.2033, 0.8346]]}, "run_times": ["r²SCAN and HSE06 on the channel's crystal in our DFT code (4 atoms): 11 s on 16 vCPUs (Intel Xeon).", "melt, quench and vibrations of the glass with PET-MAD, 6 runs (96 atoms): 981 to 3,598 s each on 4 vCPUs (AMD EPYC, Intel Xeon).", "r²SCAN relaxation of the glass in our DFT code, 6 runs (96 atoms): 207 to 634 s each on 16 vCPUs (AMD EPYC, Intel Xeon).", "levels of the glass in our DFT code, once with HSE06 and twice with dielectric-dependent PBE0, 6 runs (96 atoms): 291 to 834 s each on 16 vCPUs (AMD EPYC, Intel Xeon).", "melt and quench of the insulator on the channel with PET-MAD, 10 runs (273 atoms): 952 to 2,759 s each on 16 vCPUs (AMD EPYC, Intel Xeon).", "r²SCAN relaxation of the stack in our DFT code, 10 runs (363 atoms): 328 to 867 s each on 16 vCPUs (Intel Xeon)."]}